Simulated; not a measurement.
{"formula": "MgCoCl4·8H2O", "space_group": "P-1", "property": "electric field gradients and quadrupole couplings", "method": {"name": "r²SCAN+U+rVV10 (U = 2.3 eV on Co)", "program": "dft", "known_error": "In our tests on 74 crystals, none a known magnet or with a U, 83 quadrupole couplings lay typically 10% from the measured ones, but small ones can be far off, and in four salts with nearly degenerate d orbitals Fe's Mössbauer splittings were mostly 1.6 to 3 times too large."}, "notes": ["The gradients are for atoms at rest. Vzz is the tensor's principal value of largest size. A coupling is the size of eQVzz/h, for the isotope's tabulated quadrupole moment Q (Stone, IAEA, INDC(NDS)-0833, 2021). A site's number counts its element's sites in the structure's order.", "The gradients are those of the magnetic state, whose order, uneven filling of the orbitals or slight distortion can give a site a gradient or an asymmetry that the structure's symmetry forbids. Where it makes a site's atoms differ, the largest is given. An NQR line leaves out the hyperfine field of that order, which would split it.", "Our tests had no ²H. Where water or a CH₃, NH₃ or NH₄ group turns, a measured coupling is an average, and can be far smaller.", "The remaining notes are on the crystal's structure and ground state.", "In our tests on oxides, the gap in r²SCAN with a U missed measured ones by 0.5 eV on average, and was about as often too wide as too narrow.", "r²SCAN+U+rVV10 can choose the wrong magnetic order, or give one to a crystal that really has none."], "caution": "Some of these results are doubtful; see the notes after them.", "values": {"sites": {"Mg": {"Vzz_1e21_V_per_m2": -0.27, "asymmetry": 0.42, "isotope": "25Mg", "quadrupole_coupling_size_MHz": 1.32, "highest_NQR_line_MHz": 0.382}, "Co": {"Vzz_1e21_V_per_m2": 8.74, "asymmetry": 0.83, "isotope": "59Co", "quadrupole_coupling_size_MHz": 88.8, "highest_NQR_line_MHz": 17.6}, "O1": {"Vzz_1e21_V_per_m2": -15.1, "asymmetry": 0.74, "isotope": "17O", "quadrupole_coupling_size_MHz": 9.32, "highest_NQR_line_MHz": 2.57}, "O2": {"Vzz_1e21_V_per_m2": -15.3, "asymmetry": 0.72, "isotope": "17O", "quadrupole_coupling_size_MHz": 9.47, "highest_NQR_line_MHz": 2.62}, "O3": {"Vzz_1e21_V_per_m2": -14.3, "asymmetry": 0.65, "isotope": "17O", "quadrupole_coupling_size_MHz": 8.84, "highest_NQR_line_MHz": 2.48}, "O4": {"Vzz_1e21_V_per_m2": -14.9, "asymmetry": 0.74, "isotope": "17O", "quadrupole_coupling_size_MHz": 9.21, "highest_NQR_line_MHz": 2.55}, "H1": {"Vzz_1e21_V_per_m2": 3.87, "asymmetry": 0.13, "isotope": "2H", "quadrupole_coupling_size_MHz": 0.268, "highest_NQR_line_MHz": 0.209}, "H2": {"Vzz_1e21_V_per_m2": 3.57, "asymmetry": 0.13, "isotope": "2H", "quadrupole_coupling_size_MHz": 0.246, "highest_NQR_line_MHz": 0.193}, "H3": {"Vzz_1e21_V_per_m2": 3.99, "asymmetry": 0.13, "isotope": "2H", "quadrupole_coupling_size_MHz": 0.276, "highest_NQR_line_MHz": 0.216}, "H4": {"Vzz_1e21_V_per_m2": 3.88, "asymmetry": 0.13, "isotope": "2H", "quadrupole_coupling_size_MHz": 0.268, "highest_NQR_line_MHz": 0.21}, "H5": {"Vzz_1e21_V_per_m2": 3.58, "asymmetry": 0.14, "isotope": "2H", "quadrupole_coupling_size_MHz": 0.248, "highest_NQR_line_MHz": 0.194}, "H6": {"Vzz_1e21_V_per_m2": 3.8, "asymmetry": 0.12, "isotope": "2H", "quadrupole_coupling_size_MHz": 0.262, "highest_NQR_line_MHz": 0.205}, "H7": {"Vzz_1e21_V_per_m2": 3.66, "asymmetry": 0.12, "isotope": "2H", "quadrupole_coupling_size_MHz": 0.253, "highest_NQR_line_MHz": 0.197}, "H8": {"Vzz_1e21_V_per_m2": 3.9, "asymmetry": 0.12, "isotope": "2H", "quadrupole_coupling_size_MHz": 0.269, "highest_NQR_line_MHz": 0.21}, "Cl1": {"Vzz_1e21_V_per_m2": 4.42, "asymmetry": 0.28, "Vzz_axis": "at 37° to the line to its nearest atom, an H", "isotope": "35Cl", "quadrupole_coupling_size_MHz": 8.73, "highest_NQR_line_MHz": 4.42}, "Cl2": {"Vzz_1e21_V_per_m2": 4.52, "asymmetry": 0.59, "Vzz_axis": "at 85° to the line to its nearest atom, an H", "isotope": "35Cl", "quadrupole_coupling_size_MHz": 8.92, "highest_NQR_line_MHz": 4.71}}}, "structure": {"cell": {"a": 5.975, "b": 6.265, "c": 8.345, "alpha": 80.91, "beta": 89.91, "gamma": 82.74}, "sites": [["Mg", "1a", 0, 0, 0], ["Co", "1h", 0.5, 0.5, 0.5], ["O", "2i", 0.0989, 0.6793, 0.0967], ["O", "2i", 0.1719, 0.9416, 0.7947], ["O", "2i", 0.2425, 0.7442, 0.4354], ["O", "2i", 0.2904, 0.0951, 0.0883], ["H", "2i", 0.0145, 0.4037, 0.8494], ["H", "2i", 0.0946, 0.7311, 0.4839], ["H", "2i", 0.2233, 0.0437, 0.707], ["H", "2i", 0.2385, 0.6375, 0.1598], ["H", "2i", 0.2463, 0.7958, 0.7855], ["H", "2i", 0.2829, 0.1612, 0.1866], ["H", "2i", 0.2684, 0.8955, 0.4331], ["H", "2i", 0.3708, 0.1869, 0.0093], ["Cl", "2i", 0.2482, 0.2373, 0.4401], ["Cl", "2i", 0.378, 0.459, 0.7834]], "relaxed_in": "r²SCAN+U+rVV10 (U = 2.3 eV on Co)", "starting_structure": "a calculated one from the Materials Project"}, "ground_state": {"method": "r²SCAN+U+rVV10", "program": "dft", "energy_above_hull_meV_per_atom": 0, "magnetic_order": "antiferromagnetic"}, "notes_on_the_results": {"notes": ["By Löwdin's projections, Cl1's p orbital along the axis of Vzz holds 1.83 electrons, and the two across it 1.90 each on average; Cl2's p orbital along the axis of Vzz holds 1.84 electrons, and the two across it 1.90 each on average. These counts move charge from anions to cations, so they compare only between sites with like neighbours, and to about 0.03 electron. In our tests an imbalance of under 0.2 electron followed the gradient poorly.", "Where the asymmetry is near 1, Vzz's sign and axis say little.", "The remaining notes are on the crystal's structure and ground state.", "The electrons with a U may settle in several states, and this is the lowest that a search found in this cell."]}, "run_times": {"this_property": ["r²SCAN+U+rVV10 single point with electric field gradients (60 atoms, 75 k-points, spin-polarised): 2.2 min on 16 vCPUs (AMD EPYC).", "r²SCAN+U+rVV10 single point (60 atoms, 75 k-points, spin-polarised): 2.8 min on 16 vCPUs (AMD EPYC).", "Together these used 81 vCPU-minutes."]}}